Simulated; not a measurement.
{"material": "amorphous Si₀.₇Y₀.₃O₁.₃₅N₀.₃₄ on GaN", "family": "amorphous insulators on GaN and silicon carbide", "design": {"channel": "GaN", "host": "Si", "guest": "Y", "share": 0.3, "nitrogen": 0.2}, "what": "one cell of amorphous Si₀.₇Y₀.₃O₁.₃₅N₀.₃₄", "formula": "Y13N15O57Si30", "method": "Quenched from the melt with the learned potential PET-MAD, which also gave the vibrations, and relaxed with its cell in r²SCAN (our DFT code). The gap with vibrations is from one snapshot, so its difference from the gap at rest is noisy. A gap is at Γ. It passes over one filled level for every 20 anions, and up to as many empty ones that are spread over fewer than ten atoms. The optical permittivity is from r²SCAN in VASP.", "check_against_measurements": {"summary": "Barriers for holes were compared with 18 photoemission values from three groups, mostly of simple oxides on GaN. A change of insulator within one group's values was 0.63 eV off, against 1.03 eV for predicting no change, but among the metal oxides alone it was hardly better than predicting no change. Barriers for electrons failed the same check (1.6 eV off, no better than no change), and oxynitrides, the interface's own dipole and the other properties are unchecked.", "properties": {"barrier for holes": {"bar": "missed, with an error in a change of 0.63 eV, where 0.5 was allowed and predicting no change gives 1.03", "least_change_taken_as_resolved": "0.65 eV"}}, "failed": {"barrier for electrons": "an error in a change of 1.63 eV, against a bar of 0.50 and 1.60 for predicting no change"}}, "known_limit": "Against 12 measured cases on GaN and SiC, ten of this method's conduction edges were within about 0.8 eV, as often high as low. MgO's was about 3 eV too low, and that of an oxide of Al and Ti 1.5 eV too high. So a change in the barrier for electrons between insulators was no better than predicting none.", "caveats": ["By our own rule, a cell is partly crystallised if its cations' strongest Bragg peak is over half a perfect crystal's. Glassy ones have 0.15 to 0.4 of it, and some lie between.", "The hybrid's gaps of these glasses can miss those of real films by about 2 eV either way. Silica's is 9.9 eV against a measured 8.9 (Afanas'ev and Stesmans, 2000), and MgO's barriers on GaN are 2.3 eV for holes and 0.1 for electrons, against a measured 1.2 and 2.8 (Supardan and colleagues, 2019)."], "quench_ps": 13.8, "partly_crystallised": false, "density_g_cm3": 3.319, "optical_permittivity_zz": 2.995, "gap_ev": {"r2scan": 4.195, "hse06": 5.624, "dielectric_dependent_pbe0": 7.141, "dielectric_dependent_pbe0_with_vibrations": 5.99}, "cations": {"Si": {"anions_around": 4.0, "median_bond_angstrom": 1.648}, "Y": {"anions_around": 6.0, "median_bond_angstrom": 2.334}}, "largest_force_left_ev_angstrom": 0.024, "structure_from_learned_potential": {"lattice_angstrom": [[11.589, 0.0, 0.0], [0.0, 11.589, 0.0], [0.0, 0.0, 11.589]], "sites_fractional": [["N", 0.9483, 0.8207, 0.8008], ["Y", 0.8216, 0.9725, 0.2676], ["Y", 0.3957, 0.3713, 0.6353], ["O", 0.2175, 0.1482, 0.2374], ["O", 0.3808, 0.6692, 0.8942], ["N", 0.5858, 0.8962, 0.5315], ["O", 0.3054, 0.3492, 0.1372], ["Si", 0.9553, 0.6926, 0.1147], ["O", 0.486, 0.6642, 0.3411], ["O", 0.6144, 0.0197, 0.0697], ["N", 0.5178, 0.799, 0.7595], ["O", 0.7585, 0.1162, 0.6732], ["O", 0.6557, 0.6223, 0.0423], ["O", 0.3726, 0.8878, 0.6052], ["N", 0.1979, 0.9582, 0.1056], ["Y", 0.1808, 0.5976, 0.2923], ["Y", 0.8766, 0.6508, 0.4088], ["O", 0.0703, 0.2562, 0.4213], ["O", 0.0772, 0.6176, 0.1184], ["Y", 0.304, 0.3094, 0.3209], ["Si", 0.8064, 0.2779, 0.1926], ["Si", 0.1192, 0.8072, 0.4137], ["Si", 0.8032, 0.2972, 0.9199], ["O", 0.4868, 0.2931, 0.3123], ["Si", 0.6519, 0.5258, 0.5656], ["O", 0.0046, 0.5184, 0.7189], ["Si", 0.0661, 0.0171, 0.5642], ["Si", 0.8066, 0.828, 0.7686], ["Si", 0.1904, 0.6249, 0.0277], ["O", 0.9351, 0.0607, 0.8112], ["N", 0.5454, 0.5438, 0.7954], ["O", 0.0982, 0.9601, 0.6876], ["O", 0.6986, 0.3876, 0.899], ["O", 0.7443, 0.9457, 0.8204], ["N", 0.4895, 0.0453, 0.7124], ["Si", 0.2157, 0.896, 0.9705], ["O", 0.844, 0.2958, 0.0565], ["O", 0.1144, 0.9661, 0.9005], ["O", 0.0577, 0.688, 0.4532], ["Y", 0.463, 0.8538, 0.3811], ["O", 0.7812, 0.8246, 0.4007], ["Si", 0.0152, 0.9469, 0.805], ["N", 0.3314, 0.9064, 0.8856], ["O", 0.1279, 0.252, 0.9774], ["Si", 0.6075, 0.882, 0.0794], ["N", 0.5478, 0.2996, 0.7316], ["N", 0.5252, 0.4812, 0.5125], ["O", 0.176, 0.7572, 0.9756], ["Y", 0.8935, 0.4086, 0.6063], ["Si", 0.4392, 0.5752, 0.4438], ["Si", 0.5655, 0.3375, 0.2099], ["Si", 0.3062, 0.7623, 0.5849], ["O", 0.7665, 0.5269, 0.4873], ["O", 0.5785, 0.2424, 0.1074], ["O", 0.2137, 0.7352, 0.6789], ["Si", 0.082, 0.899, 0.18], ["O", 0.4022, 0.6707, 0.5456], ["Si", 0.6058, 0.6758, 0.7529], ["Si", 0.5108, 0.9148, 0.6571], ["O", 0.077, 0.3034, 0.6452], ["O", 0.1747, 0.1061, 0.5543], ["O", 0.5085, 0.8132, 0.0048], ["O", 0.7103, 0.4481, 0.6756], ["N", 0.391, 0.4354, 0.9491], ["O", 0.7346, 0.8316, 0.0436], ["Si", 0.4309, 0.8024, 0.8805], ["Si", 0.3012, 0.042, 0.1846], ["O", 0.7719, 0.0274, 0.4634], ["O", 0.362, 0.9727, 0.2887], ["O", 0.6452, 0.6576, 0.6192], ["O", 0.7919, 0.1431, 0.2209], ["O", 0.7987, 0.8467, 0.6263], ["Y", 0.3195, 0.2478, 0.9651], ["O", 0.5104, 0.164, 0.9165], ["Si", 0.748, 0.7004, 0.9777], ["O", 0.8821, 0.6595, 0.9998], ["Y", 0.0651, 0.1839, 0.1344], ["O", 0.9356, 0.3101, 0.2495], ["O", 0.5, 0.4605, 0.1614], ["Y", 0.0787, 0.6688, 0.7841], ["O", 0.3245, 0.5134, 0.3876], ["O", 0.9699, 0.4658, 0.4305], ["O", 0.0574, 0.9212, 0.4661], ["Y", 0.2911, 0.0297, 0.7304], ["N", 0.388, 0.102, 0.0881], ["Si", 0.4822, 0.177, 0.7766], ["O", 0.271, 0.2989, 0.5113], ["N", 0.7304, 0.7142, 0.8292], ["Si", 0.3698, 0.4608, 0.0878], ["O", 0.3152, 0.4986, 0.7415], ["Si", 0.1461, 0.2466, 0.5406], ["O", 0.1483, 0.5453, 0.9207], ["O", 0.8877, 0.6623, 0.2298], ["O", 0.7558, 0.1661, 0.8961], ["O", 0.9837, 0.831, 0.1007], ["O", 0.0005, 0.0099, 0.2213], ["Si", 0.4029, 0.5355, 0.8449], ["Si", 0.8206, 0.1331, 0.5494], ["Si", 0.523, 0.1259, 0.0507], ["Si", 0.7282, 0.8934, 0.513], ["O", 0.5789, 0.8406, 0.211], ["Si", 0.7951, 0.0741, 0.8009], ["O", 0.7037, 0.3631, 0.2353], ["N", 0.1276, 0.8009, 0.2728], ["Y", 0.0879, 0.3782, 0.8252], ["O", 0.9076, 0.3279, 0.8341], ["O", 0.2545, 0.7955, 0.4558], ["O", 0.1302, 0.4134, 0.2777], ["Y", 0.5132, 0.6569, 0.1491], ["Si", 0.621, 0.4116, 0.7839], ["O", 0.9527, 0.09, 0.5686], ["N", 0.3333, 0.2108, 0.7711], ["Si", 0.0198, 0.3672, 0.3497], ["N", 0.3045, 0.5928, 0.1193], ["O", 0.822, 0.2615, 0.508]]}, "structure_after_r2scan": {"lattice_angstrom": [[11.759, 0.141, -0.124], [0.141, 11.318, 0.125], [-0.124, 0.125, 11.735]], "sites_fractional": [["N", 0.9539, 0.808, 0.8037], ["Y", 0.8612, 0.99, 0.308], ["Y", 0.3852, 0.3798, 0.6375], ["O", 0.2343, 0.1353, 0.2435], ["O", 0.399, 0.668, 0.9112], ["N", 0.5873, 0.9, 0.5383], ["O", 0.2989, 0.3418, 0.1421], ["Si", 0.9561, 0.702, 0.1108], ["O", 0.5, 0.6511, 0.3227], ["O", 0.6243, 0.0201, 0.0712], ["N", 0.5209, 0.7988, 0.7629], ["O", 0.7573, 0.1301, 0.6866], ["O", 0.6579, 0.6132, 0.037], ["O", 0.3748, 0.8908, 0.6084], ["N", 0.2098, 0.9477, 0.0998], ["Y", 0.1759, 0.5979, 0.2834], ["Y", 0.8672, 0.6551, 0.4034], ["O", 0.059, 0.2532, 0.4265], ["O", 0.0761, 0.6201, 0.115], ["Y", 0.3157, 0.2997, 0.3253], ["Si", 0.8039, 0.2786, 0.197], ["Si", 0.097, 0.8225, 0.4142], ["Si", 0.8032, 0.2898, 0.9266], ["O", 0.4942, 0.2825, 0.3149], ["Si", 0.6433, 0.5289, 0.565], ["O", 0.0036, 0.5186, 0.7174], ["Si", 0.0544, 0.0171, 0.5621], ["Si", 0.8138, 0.8166, 0.7691], ["Si", 0.1842, 0.619, 0.0239], ["O", 0.9373, 0.0545, 0.8102], ["N", 0.5468, 0.5413, 0.7989], ["O", 0.0882, 0.9419, 0.6773], ["O", 0.6961, 0.3767, 0.8941], ["O", 0.7501, 0.9382, 0.8151], ["N", 0.4828, 0.0465, 0.7132], ["Si", 0.2205, 0.8917, 0.9645], ["O", 0.8379, 0.2949, 0.0628], ["O", 0.1225, 0.9639, 0.8865], ["O", 0.0383, 0.704, 0.4594], ["Y", 0.5014, 0.8442, 0.3671], ["O", 0.7699, 0.8342, 0.404], ["Si", 0.017, 0.9376, 0.8009], ["N", 0.3335, 0.9049, 0.8822], ["O", 0.1322, 0.253, 0.9824], ["Si", 0.622, 0.8794, 0.0761], ["N", 0.5362, 0.3009, 0.7313], ["N", 0.5132, 0.4924, 0.5161], ["O", 0.1786, 0.7515, 0.9631], ["Y", 0.8886, 0.4178, 0.6058], ["Si", 0.4355, 0.5787, 0.4247], ["Si", 0.5653, 0.3331, 0.2117], ["Si", 0.2986, 0.7794, 0.5697], ["O", 0.7566, 0.5342, 0.489], ["O", 0.5771, 0.242, 0.1079], ["O", 0.2343, 0.7169, 0.6686], ["Si", 0.0891, 0.9057, 0.1716], ["O", 0.3807, 0.7035, 0.4847], ["Si", 0.6079, 0.6734, 0.7562], ["Si", 0.5094, 0.9153, 0.658], ["O", 0.0768, 0.3052, 0.6456], ["O", 0.1659, 0.1013, 0.556], ["O", 0.5175, 0.8219, 0.0016], ["O", 0.7027, 0.4431, 0.6721], ["N", 0.3922, 0.4315, 0.9577], ["O", 0.7407, 0.8251, 0.031], ["Si", 0.4393, 0.8052, 0.882], ["Si", 0.3124, 0.0283, 0.1817], ["O", 0.7728, 0.0337, 0.4834], ["O", 0.3755, 0.9453, 0.2791], ["O", 0.6365, 0.6598, 0.622], ["O", 0.791, 0.1438, 0.2379], ["O", 0.8034, 0.8363, 0.6275], ["Y", 0.3195, 0.2422, 0.9651], ["O", 0.5104, 0.162, 0.9169], ["Si", 0.7506, 0.6907, 0.9747], ["O", 0.8828, 0.6519, 0.0054], ["Y", 0.0861, 0.2122, 0.1497], ["O", 0.9288, 0.3176, 0.2531], ["O", 0.4917, 0.4559, 0.1665], ["Y", 0.0954, 0.6634, 0.7712], ["O", 0.3248, 0.5105, 0.3734], ["O", 0.9661, 0.4728, 0.429], ["O", 0.0169, 0.9438, 0.4477], ["Y", 0.2864, 0.028, 0.7266], ["N", 0.3959, 0.0956, 0.0894], ["Si", 0.4753, 0.1762, 0.7791], ["O", 0.2636, 0.2988, 0.5106], ["N", 0.7361, 0.7021, 0.827], ["Si", 0.3638, 0.455, 0.0928], ["O", 0.3206, 0.5058, 0.7514], ["Si", 0.1412, 0.2468, 0.5418], ["O", 0.144, 0.5364, 0.9206], ["O", 0.8964, 0.6815, 0.23], ["O", 0.7642, 0.1536, 0.9089], ["O", 0.9945, 0.8385, 0.0897], ["O", 0.0169, 0.0269, 0.2076], ["Si", 0.4103, 0.5338, 0.8541], ["Si", 0.817, 0.1425, 0.5647], ["Si", 0.527, 0.1233, 0.0508], ["Si", 0.7271, 0.8965, 0.5225], ["O", 0.594, 0.8252, 0.2012], ["Si", 0.7992, 0.0694, 0.8071], ["O", 0.6996, 0.3653, 0.2352], ["N", 0.1221, 0.8075, 0.2775], ["Y", 0.0793, 0.3693, 0.8282], ["O", 0.9061, 0.3228, 0.8448], ["O", 0.2094, 0.8534, 0.4867], ["O", 0.124, 0.4038, 0.2783], ["Y", 0.5122, 0.6544, 0.1302], ["Si", 0.6184, 0.4064, 0.7808], ["O", 0.9494, 0.1014, 0.5851], ["N", 0.3273, 0.2109, 0.7743], ["Si", 0.0132, 0.3692, 0.3524], ["N", 0.2944, 0.5876, 0.1194], ["O", 0.8158, 0.2711, 0.5132]]}, "run_times": ["r²SCAN and HSE06 on the channel's crystal in our DFT code (4 atoms): 11 s on 16 vCPUs (Intel Xeon).", "melt, quench and vibrations of the glass with PET-MAD, 6 runs (115 atoms): 2,150 to 2,981 s each on 4 vCPUs (AMD EPYC).", "r²SCAN relaxation of the glass in our DFT code, 6 runs (115 atoms): 141 to 360 s each on 16 vCPUs (AMD EPYC, Intel Xeon).", "levels of the glass in our DFT code, once with HSE06 and twice with dielectric-dependent PBE0, 6 runs (115 atoms): 164 to 288 s each on 16 vCPUs (AMD EPYC, Intel Xeon).", "melt and quench of the insulator on the channel with PET-MAD, 10 runs (294 atoms): 1,174 to 3,947 s each on 16 vCPUs (AMD EPYC, Intel Xeon).", "r²SCAN relaxation of the stack in our DFT code, 10 runs (384 atoms): 326 to 745 s each on 16 vCPUs (AMD EPYC, Intel Xeon)."]}